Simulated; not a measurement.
{"formula": "Zr5TaGe4", "space_group": "P4/m", "property": "electric field gradients and quadrupole couplings", "method": {"name": "r²SCAN", "program": "dft", "known_error": "In our tests on 74 crystals, 83 quadrupole couplings of various elements lay typically 10% from the measured ones, and within 25% four times in five, though small ones can be far off."}, "notes": ["The gradients are for atoms at rest. Vzz is the tensor's principal value of largest size. A coupling is the size of eQVzz/h, for the isotope's tabulated quadrupole moment Q (Stone, IAEA, INDC(NDS)-0833, 2021). A site's number counts its element's sites in the structure's order.", "Spin–orbit coupling is left out, which can move the gradients at and beside Ta. In our tests it moved some heavy elements' by next to nothing, and Bi's in Bi₂Se₃ by over half."], "caution": "Some of these results are doubtful; see the notes after them.", "structure": {"cell": {"a": 7.087, "c": 3.769}, "sites": [["Zr", "1a", 0, 0, 0], ["Zr", "4k", 0.1779, 0.3326, 0.5], ["Ta", "1c", 0.5, 0.5, 0], ["Ge", "4j", 0.1303, 0.6281, 0]], "relaxed_in": "r²SCAN", "starting_structure": "a calculated one, made by putting other elements into a structure from the Materials Project or the Crystallography Open Database and relaxing it with the learned potential PET-OMat"}, "values": {"sites": {"Zr1": {"Vzz_1e21_V_per_m2": 1.35, "asymmetry": 0.0, "isotope": "91Zr", "quadrupole_coupling_size_MHz": 5.75, "highest_NQR_line_MHz": 1.72}, "Zr2": {"Vzz_1e21_V_per_m2": -2.02, "asymmetry": 0.78, "isotope": "91Zr", "quadrupole_coupling_size_MHz": 8.58, "highest_NQR_line_MHz": 2.35}, "Ta": {"Vzz_1e21_V_per_m2": 0.39, "asymmetry": 0.0, "isotope": "181Ta", "quadrupole_coupling_size_MHz": 29.8, "highest_NQR_line_MHz": 6.38}, "Ge": {"Vzz_1e21_V_per_m2": 7.23, "asymmetry": 0.25, "Vzz_axis": "at right angles to c (towards a neighbouring Ge)", "isotope": "73Ge", "quadrupole_coupling_size_MHz": 34.3, "highest_NQR_line_MHz": 5.68}}}, "ground_state": {"method": "r²SCAN", "program": "dft", "energy_above_hull_meV_per_atom": 19, "magnetic_order": "none"}, "notes_on_the_results": {"notes": ["By Löwdin's projections, Ge's p orbital along the axis of Vzz holds 0.94 electrons, and the two across it 1.10 each on average. These counts move charge from anions to cations, so they compare only between sites with like neighbours, and to about 0.03 electron. In our tests an imbalance of under 0.2 electron followed the gradient poorly.", "At Zr1, Zr2 and Ta, a coarser mesh of k-points may change the gradient by up to a quarter, or by 0.04 × 10²¹ V/m² where it is small."]}, "run_times": {"this_property": ["r²SCAN single point with electric field gradients, 2 runs (10 atoms): 11 s (980 k-points) and 20 s (1,920 k-points) on 16 vCPUs (AMD EPYC).", "r²SCAN single point (10 atoms, 450 k-points): 32 s on 4 vCPUs (AMD EPYC).", "Together these used 10 vCPU-minutes."]}}